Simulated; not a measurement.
{"series": "SiBr(CH3)3* → SiBr(CH3)2* + CH3*, on the clean faces of conductors", "what_changes": "the face", "about": "These values are gathered from the members' own records, and the series may have further members that aren't given here. A pair of members is compared in the methods that have both. The methods disagree on it if two put it in opposite orders, each by more than any stated margin, and it's otherwise too close to tell if one is within that margin. Signs are counted likewise. A percentage is null where the mean size is within the margin. Agreement between methods doesn't show that they're right.", "quantities": [{"quantity": "the reaction's energy, in eV", "methods_and_checks": ["Plane-wave PAW DFT. rev-vdW-DF2 made the structures and vibrations, from starts that learned potentials proposed, and r²SCAN+rVV10, optB88-vdW and RPBE are single points on those structures. optB88-vdW is close kin to rev-vdW-DF2, so their agreement shows little, and RPBE has no dispersion, so it binds large fragments too weakly. A star marks what is adsorbed. Each fragment is alone in its cell on a clean face, where a film that grows is crowded and rough. Energies are electronic, with no zero-point energy unless they say so. Against 9 binding energies of H, O and small molecules on Ru, Rh and Ir, derived from measurements, the mean absolute error was 0.33 eV (29% of the mean size) in rev-vdW-DF2, 0.49 (43%) in r²SCAN+rVV10, 0.33 (29%) in optB88-vdW and 0.29 (25%) in RPBE. In rev-vdW-DF2, all of them were too strong. RPBE's error is mostly that of NH₃ and two alkanes, which it binds too weakly or not at all. In rev-vdW-DF2, 7 differences between them of over 0.2 eV (0.61 on average) were 25% off, and 100% had the right sign. So rev-vdW-DF2 missed our pass mark (0.2 eV and 25%, with differences under 50% off and 85% right in sign). Trends between faces are barely tested. No measured case had a halogen, a precursor or a large ligand, or was on Mo or a compound."], "members": [{"member": "Mo(110)", "note": "SiBr(CH3)3* is taken as it lands from the gas, with no full bond from its Si to the slab. A form with one may be much lower, and may be the one in which it lands on another face.", "rev-vdW-DF2": 0.76, "r²SCAN+rVV10": 0.84, "optB88-vdW": 0.84, "RPBE": 1.3}, {"member": "W(110)", "note": "SiBr(CH3)3* is taken as it lands from the gas, with no full bond from its Si to the slab. A form with one may be much lower, and may be the one in which it lands on another face.", "rev-vdW-DF2": 0.88, "r²SCAN+rVV10": 0.87, "optB88-vdW": 1.02, "RPBE": 1.54}], "agreement": {"margin": 0.05, "all methods but RPBE": {"on_each_member's_sign": {"agree": 2, "disagree": 0}, "on_each_pair's_order": {"agree": 0, "disagree": 0, "too_close_to_tell": 1}}, "all methods": {"on_each_member's_sign": {"agree": 2, "disagree": 0}, "on_each_pair's_order": {"agree": 0, "disagree": 0, "too_close_to_tell": 1}}, "r²SCAN+rVV10 against rev-vdW-DF2": {"on_each_member's_sign": {"agree": 2, "disagree": 0}, "on_each_pair's_order": {"agree": 0, "disagree": 0, "too_close_to_tell": 1}, "mean_difference": 0.035, "mean_absolute_difference_as_percent_of_the_mean_size": 5.5, "mean_absolute_difference_in_changes_between_members_as_percent_of_their_mean_size": 75.0}, "optB88-vdW against rev-vdW-DF2": {"on_each_member's_sign": {"agree": 2, "disagree": 0}, "on_each_pair's_order": {"agree": 1, "disagree": 0}, "mean_difference": 0.11, "mean_absolute_difference_as_percent_of_the_mean_size": 13.4, "mean_absolute_difference_in_changes_between_members_as_percent_of_their_mean_size": 50.0}, "RPBE against rev-vdW-DF2": {"on_each_member's_sign": {"agree": 2, "disagree": 0}, "on_each_pair's_order": {"agree": 1, "disagree": 0}, "mean_difference": 0.6, "mean_absolute_difference_as_percent_of_the_mean_size": 73.2, "mean_absolute_difference_in_changes_between_members_as_percent_of_their_mean_size": 100.0}}}, {"quantity": "the barrier, as the rise from the reactants to the highest of them, the top and the products, in eV", "methods_and_checks": ["Plane-wave PAW DFT. rev-vdW-DF2 made the structures and vibrations, from starts that learned potentials proposed, and r²SCAN+rVV10, optB88-vdW and RPBE are single points on those structures. optB88-vdW is close kin to rev-vdW-DF2, so their agreement shows little, and RPBE has no dispersion, so it binds large fragments too weakly. A star marks what is adsorbed. Each fragment is alone in its cell on a clean face, where a film that grows is crowded and rough. Energies are electronic, with no zero-point energy unless they say so. Against 15 barriers of small molecules on Ru, Rh, Ir and NiAl, derived from measurements (three are those of functionals that match molecular beams, one of them RPBE), the mean absolute error was 0.41 eV (46% of the mean size) in rev-vdW-DF2, 0.50 (55%) in r²SCAN+rVV10, 0.35 (39%) in optB88-vdW and 0.16 (18%) in RPBE. On average rev-vdW-DF2 put the 7 from the gas 0.56 eV (77%) too low, the 5 splittings on the surface 0.29 eV (31%) too low and the 3 recombinations 0.28 eV (22%) too high. In rev-vdW-DF2, 29 differences between them of over 0.2 eV (0.87 on average) were 58% off, and 86% had the right sign. So rev-vdW-DF2 missed our pass mark (0.2 eV and 25%, with differences under 50% off and 85% right in sign). RPBE met it. Trends between faces are barely tested. No measured case had a halogen, a precursor or a large ligand, or was on Mo or a silicide."], "members": [{"member": "Mo(110)", "note": "On the lowest proposed path DFT couldn't converge this step's saddle, so the barrier is only an estimate, which may be too high or too low. Further bonds part past its top. SiBr(CH3)3* is taken as it lands from the gas, with no full bond from its Si to the slab. A form with one may be much lower, and may be the one in which it lands on another face. ", "rev-vdW-DF2": 0.76, "r²SCAN+rVV10": 0.84, "optB88-vdW": 0.84, "RPBE": 1.3}, {"member": "W(110)", "note": "On the lowest proposed path DFT couldn't converge this step's saddle, so the barrier is only an estimate, which may be too high or too low. Further bonds part past its top. SiBr(CH3)3* is taken as it lands from the gas, with no full bond from its Si to the slab. A form with one may be much lower, and may be the one in which it lands on another face.", "rev-vdW-DF2": 0.88, "r²SCAN+rVV10": 0.87, "optB88-vdW": 1.02, "RPBE": 1.54}], "agreement": {"margin": 0.05, "all methods but RPBE": {"on_each_member's_sign": {"agree": 2, "disagree": 0}, "on_each_pair's_order": {"agree": 0, "disagree": 0, "too_close_to_tell": 1}}, "all methods": {"on_each_member's_sign": {"agree": 2, "disagree": 0}, "on_each_pair's_order": {"agree": 0, "disagree": 0, "too_close_to_tell": 1}}, "r²SCAN+rVV10 against rev-vdW-DF2": {"on_each_member's_sign": {"agree": 2, "disagree": 0}, "on_each_pair's_order": {"agree": 0, "disagree": 0, "too_close_to_tell": 1}, "mean_difference": 0.035, "mean_absolute_difference_as_percent_of_the_mean_size": 5.5, "mean_absolute_difference_in_changes_between_members_as_percent_of_their_mean_size": 75.0}, "optB88-vdW against rev-vdW-DF2": {"on_each_member's_sign": {"agree": 2, "disagree": 0}, "on_each_pair's_order": {"agree": 1, "disagree": 0}, "mean_difference": 0.11, "mean_absolute_difference_as_percent_of_the_mean_size": 13.4, "mean_absolute_difference_in_changes_between_members_as_percent_of_their_mean_size": 50.0}, "RPBE against rev-vdW-DF2": {"on_each_member's_sign": {"agree": 2, "disagree": 0}, "on_each_pair's_order": {"agree": 1, "disagree": 0}, "mean_difference": 0.6, "mean_absolute_difference_as_percent_of_the_mean_size": 73.2, "mean_absolute_difference_in_changes_between_members_as_percent_of_their_mean_size": 100.0}}}]}